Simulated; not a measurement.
{"formula": "Hg3Te2Cl2", "space_group": "I2_13", "property": "vacancy", "of": {"defect": "Hg vacancy", "charge": 0}, "method": {"name": "r²SCAN+rVV10 supercell, relaxed in a fixed cell", "program": "dft", "known_error": "In 25 pure metals the vacancy's energy was 0.3 eV from the measured one on average and up to 1.1 eV off, and five vacancies other than O's in compounds with a gap were 0.2 to 1.1 eV too low; no alloy or metallic compound was checked, and of magnetic compounds only two oxides, whose O vacancies were 0.3 and 0.9 eV too high."}, "notes": ["Only the neutral defect was calculated, though in a crystal with a gap a charged one may cost less.", "The values leave out spin–orbit coupling.", "The remaining notes are on the crystal's structure and ground state.", "The gap in r²SCAN+rVV10 is typically 20 to 30% too narrow, by our tests."], "structure": {"cell": {"a": 9.312}, "sites": [["Hg", "12b", 0.3129, 0, 0.25], ["Te", "8a", 0.2861, 0.2861, 0.2861], ["Cl", "8a", 0.0272, 0.0272, 0.0272]], "relaxed_in": "r²SCAN+rVV10", "starting_structure": "a measured one from the Crystallography Open Database"}, "values": {"formation_energy_with_its_atom_put_in_its_element_eV": null, "element_as": null, "change_of_net_moment_muB": null}, "ground_state": {"method": "r²SCAN+rVV10", "program": "dft", "energy_above_hull_meV_per_atom": 0, "magnetic_order": "none"}, "notes_on_the_results": {"notes": ["Its energy isn't settled. Of the 55 atoms over 5.0 Å away, it moves 1 by more than the 0.5 Å that is allowed. The largest such move is Cl's 1.68 Å, so the supercell may be too small for it, or the crystal unstable. In a supercell of 70 atoms that repeats every 13.2 Å, the calculation gave 1.69 eV for the vacancy, against solid Hg (space group R-3m). A lone vacancy's energy in this crystal may be very different, so nothing here counts as a value. A learned potential (PET-OMat) gave DFT its first guess. Four further starting structures for DFT had a new bond between two of the vacancy's anions. Those gave no clearly lower form.", "The remaining notes are on the crystal's structure and ground state.", "An estimate puts this formula's other structure higher. It rests on a stored DFT result in the DFT code's r²SCAN, shifted by a fit to the scale of the DFT code's r²SCAN+rVV10. Only the shift depends on a structure that a learned potential relaxed."]}, "run_times": {"this_property": ["The learned potential PET-OMat, relaxations of a supercell with a vacancy (69 atoms, 1 defect position): 98 s on 16 vCPUs (AMD EPYC).", "r²SCAN+rVV10 relaxation in a fixed cell, 8 runs (4 k-points): from 76 s (69 atoms, 9 steps) to 5.6 min (69 atoms, 21 steps) on 16 vCPUs, summing to 20 min.", "r²SCAN+rVV10 single point, 17 runs: from 26 s (70 atoms, 2×2×2 k-mesh) to 1.9 min (69 atoms, 4 k-points, spin-polarised) on 16 vCPUs, summing to 19 min.", "r²SCAN+rVV10 single point, 2 runs (14 atoms): 13 s (20 k-points) and 22 s (40 k-points) on 4 vCPUs (Intel Xeon).", "Together these used 11 vCPU-hours.", "Its runs, timed or not, include those on the perfect crystal, but not any shared ones behind its element's energy."]}}